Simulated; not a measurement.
{"material": "C2/m TaAs₂(10-1) on P-6m2 TaN(11-20)", "family": "joints between two conductors", "design": {"substrate": "TaN P-6m2", "film": "TaAs2", "fit": 1}, "method": "One abrupt interface between two stoichiometric slabs in vacuum, at 0 K, with the film strained to the substrate. Indices are on the axes of each space group's standard setting. Each crystal was relaxed beforehand in r²SCAN+rVV10 in VASP. The learned potential PET-MAD ranked its faces and endings, and with D3 chose the arrangement, and but for magnetic metals and some other magnets set the film's thinning and inner displacements and each slab's far face, which DFT holds as they are. r²SCAN+rVV10 in our DFT code (PAW, 480 eV, dipole correction) relaxed up to 6 Å on each side of the interface, and the same atoms of each slab alone, for up to three pairs of endings. The values are those of the pair with the highest work of separation less the cost of its two cuts, which is the potential's less what the bare slabs gain in DFT.", "check_against_measurements": {"summary": "The works were compared with published values for 30 pairs. The 6 pairs of solid elements, whose values rest on estimated surface energies, were 0.27 J/m² off (root mean square), but the 24 of a metal on a carbide, nitride or boride, mostly measured as liquid drops and then raised by 28% (the median by which the solid metals' calculated surface energies exceed their liquids' measured surface tensions), were 1.3 J/m² too high on average, and their differences hardly beat predicting none (1.15 against 1.26 J/m²). The work functions of 41 faces, nearly all of elements, were 0.31 eV off, and 0.11 eV too low on average. Works between other compounds, and the distance, are unchecked. About a fifth of the library was added after this comparison: most of its magnets, ordered alloys and semimetals, every crystal of over 24 atoms, and those with Pr, Nd or a noble gas.", "properties": {"work of separation": {"bar": "missed, with an error in a change of 1.18 J/m², against a bar of 0.45 and 1.44 for predicting no change", "least_change_taken_as_resolved": "1.45 J/m²"}, "contact potential": {"bar": "missed, with an error in a change of 0.41 eV, against a bar of 0.30 and 0.82 for predicting no change", "least_change_taken_as_resolved": "0.45 eV"}}}, "warnings": ["Nothing tests how far the two crystals would react in time, or whether this interface could be grown. Other faces, endings or oxygen contents can give very different values."], "caution": "Some of these results are doubtful; see the notes after them.", "substrate": {"formula": "TaN", "space_group": "P-6m2", "lattice_lengths_A": [2.931, 2.931, 2.881], "face": "(11-20)", "cells_in_the_ending": 1, "outer_planes_before_relaxing": "TaN, TaN at 1.5 Å, TaN at 2.9 Å", "on_the_relaxed_bare_face": "each element's outermost atom lies at a depth of 0.0 Å for Ta and 0.1 Å for N", "bare_work_function_eV": 4.68}, "film": {"formula": "TaAs2", "space_group": "C2/m", "lattice_lengths_A": [9.348, 3.406, 7.78], "face": "(10-1)", "cells_in_the_ending": 1, "outer_planes_before_relaxing": "As, As at 0.6 Å, Ta at 1.2 Å, Ta at 1.7 Å", "on_the_relaxed_bare_face": "each element's outermost atom lies at a depth of 0.0 Å for As and 1.2 Å for Ta", "note": "The lattice lengths are the unstrained crystal's, and the bare levels the strained film's.", "bare_work_function_eV": 5.0}, "fit": "3 cells of TaAs₂(10-1) on 6 of TaN(11-20), with [101] along [0001], in 87.7 Å² and 168 atoms; the film is strained by −0.7% and −0.7% in the plane and +0.5% along its normal", "values": {"work_of_separation_J_per_m2": 1.96, "shortest_distance_across_A": 2.03, "contact_potential_eV": 0.32}, "standard_errors": {}, "definitions": {"work_of_separation_J_per_m2": "The energy to part the interface into two relaxed slabs, with the film still strained.", "shortest_distance_across_A": "The shortest distance between an atom of the substrate and one of the film.", "contact_potential_eV": "The film's work function less the substrate's, on the bare faces that join."}, "search": ["the learned potential PET-MAD, with D3's dispersion, relaxed 32 placings, and has a work of separation of 2.55 J/m² for this one", "TaN ends, before relaxing and in one cell of its face, in TaN, TaN at 1.5 Å, TaN at 2.9 Å", "TaAs₂ ends, before relaxing and in one cell of its face, in As, As at 0.6 Å, Ta at 1.2 Å, Ta at 1.7 Å"], "other_endings": [], "bonding": "shortest distance across 2.03 Å (As–N, the film's atom first); contacts within 1.17 times their covalent radii and 0.7 Å of both atoms' shortest: As–N 1.1 per nm² at 2.03 Å, As–Ta 8.0 per nm² at 2.51–2.83 Å, Ta–Ta 1.1 per nm² at 3.03 Å", "structure": {"cell_A": [[8.642, 0.0, 0.0], [0.0, 10.152, 0.0], [0.0, 0.0, 40.32]], "symbols": "Ta N Ta N Ta N Ta N Ta N Ta N Ta N Ta N Ta N Ta N Ta N Ta N Ta N Ta N Ta N Ta N Ta N Ta N Ta N Ta N Ta N Ta N Ta N Ta N Ta N Ta N Ta N Ta N Ta N Ta N Ta N Ta N Ta N Ta N Ta N Ta N Ta N Ta N Ta N Ta N Ta N Ta N Ta N Ta N Ta N Ta N Ta N Ta N As As Ta Ta As As As As Ta Ta As As As As Ta Ta As As As As Ta Ta As As As As Ta Ta As As As As Ta Ta As As As As Ta Ta As As As As Ta Ta As As As As Ta Ta As As As As Ta Ta As As As As Ta Ta As As As As Ta Ta As As", "substrate_atoms": 96, "positions_from_the_learned_potential_A": [[0.0, 2.41, 7.36], [1.45, 0.94, 7.41], [0.01, 0.01, 8.69], [1.44, 3.38, 8.71], [0.0, 2.54, 10.21], [1.44, 0.84, 10.22], [0.0, 0.0, 11.66], [1.44, 3.39, 11.66], [8.64, 2.54, 13.13], [1.44, 0.86, 13.12], [0.0, 10.15, 14.58], [1.43, 3.39, 14.54], [8.63, 2.56, 16.09], [1.43, 0.83, 16.06], [0.02, 10.06, 17.48], [1.46, 3.44, 17.27], [0.0, 7.49, 7.36], [1.45, 6.01, 7.41], [0.01, 5.08, 8.69], [1.44, 8.46, 8.71], [0.0, 7.61, 10.21], [1.44, 5.92, 10.22], [0.0, 5.08, 11.66], [1.44, 8.47, 11.66], [0.0, 7.61, 13.14], [1.44, 5.93, 13.14], [8.64, 5.08, 14.62], [1.43, 8.46, 14.57], [0.0, 7.61, 16.15], [1.43, 5.92, 16.11], [0.03, 4.9, 17.65], [1.49, 8.52, 17.43], [2.89, 2.41, 7.36], [4.33, 0.94, 7.41], [2.89, 0.01, 8.69], [4.32, 3.38, 8.71], [2.88, 2.54, 10.21], [4.32, 0.84, 10.22], [2.88, 0.0, 11.66], [4.32, 3.39, 11.66], [2.88, 2.54, 13.13], [4.32, 0.86, 13.12], [2.88, 10.15, 14.56], [4.32, 3.38, 14.57], [2.86, 2.53, 16.06], [4.32, 0.83, 16.05], [2.86, 10.04, 17.41], [4.3, 3.42, 17.42], [2.89, 7.49, 7.36], [4.33, 6.01, 7.41], [2.89, 5.08, 8.69], [4.32, 8.46, 8.71], [2.88, 7.61, 10.21], [4.32, 5.92, 10.22], [2.88, 5.08, 11.66], [4.32, 8.47, 11.66], [2.88, 7.61, 13.13], [4.32, 5.92, 13.13], [2.88, 5.07, 14.58], [4.32, 8.46, 14.52], [2.89, 7.62, 16.05], [4.33, 5.91, 16.05], [2.85, 5.0, 17.45], [4.33, 8.51, 17.23], [5.77, 2.41, 7.36], [7.21, 0.94, 7.41], [5.77, 0.01, 8.69], [7.2, 3.38, 8.71], [5.76, 2.54, 10.21], [7.2, 0.84, 10.22], [5.76, 0.0, 11.66], [7.2, 3.39, 11.66], [5.76, 2.54, 13.14], [7.2, 0.86, 13.13], [5.76, 0.0, 14.58], [7.2, 3.39, 14.57], [5.77, 2.54, 16.1], [7.2, 0.83, 16.09], [5.78, 9.98, 17.43], [7.15, 3.46, 17.37], [5.77, 7.49, 7.36], [7.21, 6.01, 7.41], [5.77, 5.08, 8.69], [7.2, 8.46, 8.71], [5.76, 7.61, 10.21], [7.2, 5.92, 10.22], [5.76, 5.08, 11.66], [7.2, 8.47, 11.66], [5.77, 7.61, 13.12], [7.2, 5.92, 13.14], [5.77, 5.07, 14.6], [7.21, 8.46, 14.56], [5.78, 7.61, 16.05], [7.2, 5.91, 16.15], [5.77, 4.99, 17.52], [7.2, 8.54, 17.36], [3.14, 4.99, 32.96], [6.76, 4.99, 32.49], [4.9, 3.3, 31.77], [1.99, 3.3, 31.22], [8.59, 4.99, 30.89], [3.68, 4.99, 30.03], [6.09, 3.3, 29.4], [1.14, 3.3, 28.73], [7.82, 4.99, 28.23], [4.88, 1.61, 27.65], [2.92, 3.3, 27.11], [6.62, 3.29, 26.46], [0.37, 5.0, 25.75], [4.07, 4.99, 25.11], [2.11, 3.3, 24.57], [7.83, 3.31, 23.98], [5.87, 5.0, 23.5], [0.9, 5.0, 22.78], [3.29, 3.32, 22.16], [7.11, 3.32, 21.37], [5.08, 4.96, 21.02], [2.12, 1.52, 20.32], [0.3, 3.34, 19.83], [3.91, 3.25, 19.34], [3.14, 8.37, 32.96], [6.76, 8.37, 32.49], [4.9, 6.68, 31.77], [1.99, 6.68, 31.22], [8.59, 8.37, 30.89], [3.68, 8.37, 30.03], [6.09, 6.68, 29.4], [1.14, 6.68, 28.73], [7.82, 8.37, 28.23], [4.88, 4.99, 27.65], [2.92, 6.68, 27.11], [6.62, 6.68, 26.46], [0.37, 8.38, 25.75], [4.07, 8.37, 25.11], [2.11, 6.68, 24.57], [7.83, 6.68, 23.96], [5.87, 8.36, 23.54], [0.94, 8.37, 22.76], [3.26, 6.7, 22.12], [7.07, 6.67, 21.32], [5.0, 8.29, 21.08], [2.17, 5.04, 20.37], [0.21, 6.65, 19.61], [4.13, 6.6, 19.18], [3.14, 1.61, 32.96], [6.76, 1.61, 32.49], [4.9, 10.07, 31.77], [1.99, 10.06, 31.22], [8.59, 1.61, 30.89], [3.68, 1.6, 30.03], [6.09, 10.07, 29.4], [1.14, 10.06, 28.73], [7.82, 1.61, 28.23], [4.88, 8.38, 27.65], [2.92, 10.07, 27.11], [6.62, 10.06, 26.46], [0.37, 1.61, 25.75], [4.07, 1.6, 25.11], [2.11, 10.07, 24.57], [7.83, 10.06, 24.02], [5.88, 1.61, 23.58], [0.91, 1.6, 22.8], [3.26, 10.04, 22.16], [6.93, 10.05, 21.54], [5.05, 1.71, 21.14], [2.09, 8.4, 20.16], [0.1, 10.1, 19.98], [4.23, 0.01, 19.51]], "relaxed_positions_A": [[0.0, 2.41, 7.36], [1.45, 0.94, 7.41], [0.01, 0.01, 8.69], [1.44, 3.38, 8.71], [0.0, 2.54, 10.21], [1.44, 0.84, 10.22], [0.0, 0.0, 11.66], [1.44, 3.39, 11.66], [8.64, 2.54, 13.13], [1.44, 0.85, 13.12], [-0.0, 10.15, 14.58], [1.43, 3.38, 14.57], [8.63, 2.56, 16.08], [1.43, 0.87, 16.04], [0.03, 10.09, 17.5], [1.47, 3.48, 17.28], [0.0, 7.49, 7.36], [1.45, 6.01, 7.41], [0.01, 5.08, 8.69], [1.44, 8.46, 8.71], [0.0, 7.61, 10.21], [1.44, 5.92, 10.22], [0.0, 5.08, 11.66], [1.44, 8.47, 11.66], [-0.0, 7.61, 13.15], [1.43, 5.92, 13.13], [8.64, 5.09, 14.63], [1.43, 8.45, 14.59], [-0.01, 7.62, 16.14], [1.43, 5.94, 16.12], [0.02, 4.9, 17.65], [1.47, 8.55, 17.39], [2.89, 2.41, 7.36], [4.33, 0.94, 7.41], [2.89, 0.01, 8.69], [4.32, 3.38, 8.71], [2.88, 2.54, 10.21], [4.32, 0.84, 10.22], [2.88, 0.0, 11.66], [4.32, 3.39, 11.66], [2.88, 2.54, 13.13], [4.32, 0.86, 13.12], [2.88, 10.16, 14.57], [4.32, 3.39, 14.61], [2.85, 2.55, 16.07], [4.32, 0.86, 16.08], [2.86, 10.07, 17.44], [4.3, 3.5, 17.41], [2.89, 7.49, 7.36], [4.33, 6.01, 7.41], [2.89, 5.08, 8.69], [4.32, 8.46, 8.71], [2.88, 7.61, 10.21], [4.32, 5.92, 10.22], [2.88, 5.08, 11.66], [4.32, 8.47, 11.66], [2.88, 7.61, 13.12], [4.32, 5.92, 13.12], [2.88, 5.08, 14.58], [4.32, 8.46, 14.55], [2.89, 7.63, 16.05], [4.32, 5.93, 16.05], [2.84, 5.04, 17.47], [4.31, 8.56, 17.24], [5.77, 2.41, 7.36], [7.21, 0.94, 7.41], [5.77, 0.01, 8.69], [7.2, 3.38, 8.71], [5.76, 2.54, 10.21], [7.2, 0.84, 10.22], [5.76, 0.0, 11.66], [7.2, 3.39, 11.66], [5.76, 2.54, 13.14], [7.2, 0.85, 13.12], [5.76, 0.01, 14.59], [7.2, 3.38, 14.59], [5.77, 2.56, 16.11], [7.21, 0.86, 16.09], [5.76, 10.01, 17.46], [7.14, 3.49, 17.36], [5.77, 7.49, 7.36], [7.21, 6.01, 7.41], [5.77, 5.08, 8.69], [7.2, 8.46, 8.71], [5.76, 7.61, 10.21], [7.2, 5.92, 10.22], [5.76, 5.08, 11.66], [7.2, 8.47, 11.66], [5.76, 7.61, 13.13], [7.2, 5.92, 13.14], [5.76, 5.08, 14.61], [7.21, 8.45, 14.59], [5.76, 7.62, 16.07], [7.2, 5.93, 16.14], [5.77, 5.04, 17.55], [7.2, 8.57, 17.36], [3.17, 4.99, 33.04], [6.79, 4.99, 32.57], [4.93, 3.3, 31.85], [2.03, 3.29, 31.3], [8.62, 4.99, 30.97], [3.71, 4.98, 30.11], [6.13, 3.3, 29.48], [1.17, 3.29, 28.81], [7.86, 4.99, 28.31], [4.91, 1.61, 27.73], [2.95, 3.3, 27.19], [6.65, 3.29, 26.54], [0.4, 4.99, 25.83], [4.1, 4.98, 25.19], [2.14, 3.3, 24.65], [7.85, 3.31, 24.07], [5.9, 5.0, 23.55], [0.94, 4.99, 22.88], [3.35, 3.3, 22.21], [7.12, 3.31, 21.44], [5.1, 4.99, 21.04], [2.16, 1.56, 20.43], [0.28, 3.31, 19.86], [3.96, 3.25, 19.4], [3.17, 8.37, 33.04], [6.79, 8.37, 32.57], [4.93, 6.68, 31.85], [2.03, 6.68, 31.3], [8.62, 8.37, 30.97], [3.71, 8.37, 30.11], [6.13, 6.68, 29.48], [1.17, 6.68, 28.81], [7.86, 8.37, 28.31], [4.91, 4.99, 27.73], [2.95, 6.68, 27.19], [6.65, 6.68, 26.54], [0.4, 8.38, 25.83], [4.1, 8.37, 25.19], [2.14, 6.68, 24.65], [7.85, 6.68, 24.05], [5.9, 8.36, 23.6], [0.96, 8.37, 22.87], [3.31, 6.69, 22.18], [7.11, 6.69, 21.38], [5.04, 8.32, 21.14], [2.17, 5.02, 20.43], [0.25, 6.67, 19.64], [4.12, 6.62, 19.23], [3.17, 1.6, 33.04], [6.79, 1.6, 32.57], [4.93, 10.06, 31.85], [2.03, 10.06, 31.3], [8.62, 1.6, 30.97], [3.71, 1.6, 30.11], [6.13, 10.06, 29.48], [1.17, 10.06, 28.81], [7.86, 1.6, 28.31], [4.91, 8.37, 27.73], [2.95, 10.06, 27.19], [6.65, 10.06, 26.54], [0.4, 1.61, 25.83], [4.1, 1.6, 25.19], [2.14, 10.07, 24.65], [7.86, 10.06, 24.11], [5.91, 1.59, 23.64], [0.95, 1.6, 22.9], [3.31, 10.05, 22.25], [7.0, 10.04, 21.59], [5.09, 1.66, 21.21], [2.15, 8.42, 20.32], [0.17, 10.13, 20.02], [4.2, -0.01, 19.55]], "largest_force_eV_per_A": 0.077}, "notes_on_the_results": {"warnings": ["TaAs₂ has few states at its Fermi level, which its faces, strain or doping can therefore move, and it's calculated without spin–orbit coupling."]}, "run_times": ["structure search with the learned potential PET-MAD and D3 (168 atoms): 370 s on 16 vCPUs (AMD EPYC).", "r²SCAN+rVV10 relaxation of a slab in our DFT code, 3 runs (72 to 168 atoms): 65 to 451 s each on 16 vCPUs (AMD EPYC).", "r²SCAN+rVV10 single point of a slab in our DFT code (168 atoms): 443 s on 60 vCPUs (Intel Xeon).", "r²SCAN+rVV10 single point of a slab in our DFT code, 2 runs (72 to 96 atoms): 100 to 178 s each on 16 vCPUs (AMD EPYC)."]}